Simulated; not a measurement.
{"material": "amorphous Al₄₈Si₂₄B₁₉Zr₉ oxide", "family": "silicate glasses and oxynitrides", "design": {"base": "Al", "second": "Si", "second_percent": 24, "third": "B", "third_percent": 19, "fourth": "Zr", "fourth_percent": 9, "nitrogen": 0}, "nominal_atomic_percent": {"Al": 18.01, "B": 7.13, "O": 62.48, "Si": 9.01, "Zr": 3.38}, "method": "One cell of this glass, which learned potentials quenched from the melt and DFT then relaxed. One cell's values scatter about the glass's. Springs kept the hot anions from pairing. So fast a quench leaves more disorder than a real glass has, and the composition may really crystallise or unmix. VASP then calculated the cells in r²SCAN+rVV10 at one k-point, without spin. A cell counts as relaxed if no force is over 0.15 eV/Å. A learned potential proposes how the ions follow a strain or a field, and directions in which it slides are pinned. That can leave one cell's modulus a fifth too high. The moduli are Voigt's averages, an upper bound. Neighbours are counted within 1.32 times the cation's usual distance to its three nearest anions, and their means are over the cations. The mean bond length averages each kind of bond's median. The formation energy is from the elements' crystals and molecules, whose runs had their own cutoff and k-meshes, with no correction. The electrons' responses are plain r²SCAN's. The spectrum is of independent electrons on a finer mesh, with the empty bands raised by HSE06's shift. Tauc's line is fitted where α is 30,000 to 200,000 per cm, and no gap is given where it ends well below the cells' lowest transitions. The index is at 633 nm, from ε∞ in a finite field, with that spectrum's dispersion.", "check_against_measurements": {"summary": "Against measurements on dense films and bulk glasses of oxides and oxynitrides, this method's mean error, and its root-mean-square error in a change, were: density 1% low and 5% (45 cases); Young's modulus 18% low and 21% (29 cases); index 1% high and 3% (34 cases); dielectric constant κ 3% low and 37% (76 cases); Tauc gap 13% low and 23% (31 cases, and 1 with no value). Over amorphous materials of all sorts, they were 1% high and 2% for 50 bond lengths, and 1% high and 13% for 53 coordination numbers. No formation energy or thermal conductivity was compared.", "properties": {"density": {"bar": "met", "least_change_taken_as_resolved": "12%"}, "Young's modulus": {"bar": "missed, with an error in a change of 21% (23% among films), against a bar of 11% and 64% for predicting no change", "least_change_taken_as_resolved": "26%"}, "refractive index": {"bar": "missed, with an error in a change of 4.1% among films, against a bar of 3.5% and 19% for predicting no change", "least_change_taken_as_resolved": "7%"}, "dielectric constant κ": {"bar": "missed, with an error in a change of 37% (45% among films), against a bar of 15% and 90% for predicting no change", "least_change_taken_as_resolved": "57%"}, "Tauc gap": {"bar": "missed, with an error in a change of 23%, against a bar of 9% and 39% for predicting no change", "least_change_taken_as_resolved": "26%"}, "mean bond length": {"bar": "missed, with an error in a change of 2.7% among films, against a bar of 2% and 22% for predicting no change", "least_change_taken_as_resolved": "4%"}, "mean coordination number": {"bar": "missed, with an error in a change of 13% (15% among films), against a bar of 10% and 69% for predicting no change", "least_change_taken_as_resolved": "17%"}}}, "atoms_in_the_cell": {"Al": 19, "B": 7, "O": 63, "Si": 9, "Zr": 3}, "density_g_per_cm3": 2.698, "youngs_modulus_gpa": 90.812, "mean_coordination": 4.079, "mean_bond_length_angstrom": 1.729, "formation_energy_ev_per_atom": -3.042, "bulk_modulus_gpa": 62.859, "shear_modulus_gpa": 36.059, "failures": [], "structure_from_the_learned_potential": {"cubic_cell_side_angstrom": 10.939, "positions_angstrom": {"Al": [[4.721, 8.848, 1.72], [8.554, 5.148, 6.428], [0.114, 7.037, 9.177], [0.635, 0.29, 10.157], [4.507, 6.657, 6.148], [7.919, 6.555, 3.063], [1.089, 10.911, 6.533], [9.784, 9.984, 8.324], [1.488, 7.693, 6.422], [8.576, 1.333, 9.923], [6.696, 10.889, 8.201], [8.702, 10.485, 5.934], [8.068, 2.084, 4.065], [7.372, 9.6, 3.61], [1.365, 9.859, 1.975], [2.441, 8.692, 10.818], [5.526, 0.22, 10.772], [0.725, 4.807, 6.964], [2.409, 5.416, 4.41]], "B": [[2.216, 9.75, 8.308], [1.712, 2.602, 8.012], [3.92, 1.963, 9.398], [4.371, 1.071, 5.089], [1.461, 0.926, 3.786], [1.126, 3.047, 0.381], [2.721, 6.414, 10.286]], "O": [[4.686, 7.221, 2.172], [3.74, 7.274, 10.609], [6.93, 9.915, 5.36], [4.467, 10.81, 5.719], [4.54, 6.869, 7.874], [9.871, 0.109, 9.747], [0.928, 3.656, 8.244], [0.912, 1.862, 10.7], [10.676, 8.599, 8.677], [8.166, 10.081, 7.639], [0.243, 8.861, 2.785], [4.397, 0.716, 9.532], [8.713, 2.017, 8.325], [9.479, 2.958, 3.61], [2.75, 6.708, 5.599], [9.555, 6.999, 3.765], [7.038, 7.416, 9.581], [3.019, 9.176, 9.201], [7.39, 8.133, 2.735], [2.08, 9.322, 6.99], [5.243, 9.424, 0.089], [5.037, 8.165, 5.478], [7.665, 4.859, 9.947], [1.506, 7.112, 10.328], [8.38, 6.291, 7.662], [2.04, 4.207, 5.794], [2.961, 9.141, 1.558], [10.232, 4.832, 5.947], [4.684, 4.802, 1.009], [0.923, 6.436, 7.635], [9.67, 6.255, 9.926], [10.339, 10.609, 6.732], [2.848, 2.223, 8.578], [1.097, 9.862, 0.191], [0.95, 5.338, 3.541], [3.738, 2.123, 5.706], [1.583, 2.297, 4.075], [0.153, 3.992, 0.503], [6.274, 5.473, 3.055], [8.412, 1.346, 5.692], [5.578, 9.92, 2.871], [1.391, 0.544, 2.518], [2.87, 5.119, 10.027], [2.415, 3.318, 0.85], [6.391, 1.384, 7.292], [1.417, 10.857, 8.526], [0.25, 8.172, 5.367], [3.738, 5.057, 3.424], [5.507, 1.127, 1.29], [6.671, 3.132, 4.195], [7.636, 3.719, 6.646], [9.136, 9.592, 4.378], [5.588, 9.566, 7.716], [8.778, 5.293, 2.087], [8.651, 2.452, 0.273], [7.366, 0.607, 3.222], [5.377, 5.252, 5.578], [1.394, 1.866, 6.764], [1.502, 0.067, 4.846], [7.911, 5.473, 4.764], [4.763, 1.292, 3.813], [7.063, 0.327, 9.888], [4.467, 2.998, 10.106]], "Si": [[5.755, 0.611, 2.755], [10.321, 8.41, 4.045], [4.764, 5.669, 2.372], [5.467, 9.571, 6.031], [7.769, 2.192, 7.048], [6.439, 4.667, 4.541], [3.626, 4.033, 0.075], [2.229, 2.601, 5.502], [8.115, 6.235, 9.248]], "Zr": [[5.191, 8.034, 9.243], [10.075, 4.828, 3.755], [9.122, 4.325, 0.326]]}}, "structure_relaxed_by_dft": {"cubic_cell_side_angstrom": 10.933, "positions_angstrom": {"Al": [[4.718, 8.838, 1.729], [8.565, 5.157, 6.403], [0.116, 7.034, 9.169], [0.623, 0.285, 10.151], [4.507, 6.641, 6.166], [7.911, 6.545, 3.063], [1.086, 10.911, 6.526], [9.772, 9.974, 8.312], [1.496, 7.694, 6.42], [8.569, 1.323, 9.918], [6.684, 10.89, 8.189], [8.695, 10.478, 5.925], [8.073, 2.082, 4.058], [7.362, 9.592, 3.609], [1.369, 9.861, 1.973], [2.441, 8.683, 10.816], [5.519, 0.229, 10.764], [0.726, 4.814, 6.96], [2.417, 5.41, 4.419]], "B": [[2.221, 9.751, 8.31], [1.685, 2.604, 8.022], [3.914, 1.97, 9.387], [4.37, 1.071, 5.103], [1.463, 0.933, 3.781], [1.113, 3.044, 0.37], [2.725, 6.407, 10.273]], "O": [[4.674, 7.211, 2.184], [3.741, 7.27, 10.609], [6.922, 9.913, 5.358], [4.452, 10.795, 5.727], [4.536, 6.859, 7.891], [9.854, 0.096, 9.739], [0.885, 3.652, 8.236], [0.887, 1.861, 10.678], [10.666, 8.593, 8.669], [8.155, 10.081, 7.629], [0.24, 8.865, 2.78], [4.39, 0.717, 9.518], [8.712, 2.008, 8.321], [9.482, 2.962, 3.601], [2.758, 6.701, 5.609], [9.553, 6.992, 3.76], [7.042, 7.418, 9.586], [3.028, 9.175, 9.203], [7.38, 8.126, 2.732], [2.08, 9.318, 6.988], [5.243, 9.425, 0.104], [5.034, 8.147, 5.488], [7.653, 4.847, 9.912], [1.508, 7.111, 10.314], [8.374, 6.304, 7.636], [2.042, 4.21, 5.805], [2.96, 9.134, 1.565], [10.242, 4.847, 5.925], [4.669, 4.794, 1.021], [0.932, 6.44, 7.631], [9.665, 6.243, 9.902], [10.33, 10.596, 6.72], [2.825, 2.244, 8.593], [1.098, 9.856, 0.191], [0.974, 5.366, 3.528], [3.74, 2.13, 5.716], [1.581, 2.307, 4.083], [0.14, 3.995, 0.506], [6.273, 5.463, 3.057], [8.411, 1.346, 5.683], [5.57, 9.918, 2.876], [1.392, 0.556, 2.506], [2.874, 5.112, 10.008], [2.409, 3.307, 0.832], [6.389, 1.392, 7.275], [1.409, 10.852, 8.526], [0.256, 8.161, 5.365], [3.754, 5.032, 3.451], [5.496, 1.134, 1.29], [6.674, 3.124, 4.193], [7.661, 3.723, 6.636], [9.124, 9.575, 4.38], [5.583, 9.561, 7.715], [8.772, 5.29, 2.076], [8.634, 2.436, 0.284], [7.363, 0.607, 3.223], [5.394, 5.249, 5.599], [1.389, 1.861, 6.765], [1.514, 0.069, 4.842], [7.913, 5.468, 4.747], [4.765, 1.29, 3.824], [7.051, 0.328, 9.875], [4.478, 3.002, 10.092]], "Si": [[5.751, 0.618, 2.756], [10.317, 8.404, 4.044], [4.76, 5.659, 2.384], [5.459, 9.561, 6.032], [7.774, 2.193, 7.036], [6.439, 4.66, 4.542], [3.625, 4.028, 0.068], [2.229, 2.602, 5.513], [8.113, 6.234, 9.227]], "Zr": [[5.189, 8.038, 9.247], [10.089, 4.832, 3.729], [9.097, 4.313, 0.317]]}}, "run_times": ["melt and quench on the learned potential PET-MAD-S 1.6 (with VASP's single points, to correct its pressure), 6 runs (96 to 104 atoms): 4,521 to 5,646 s each on 4 vCPUs (AMD EPYC, Intel Xeon).", "r²SCAN+rVV10 relaxation in VASP, 6 runs (96 to 104 atoms): 215 to 392 s each on 16 vCPUs (AMD EPYC).", "r²SCAN response to a field in VASP, 4 runs (96 to 104 atoms): 619 to 1,438 s each on 16 vCPUs (AMD EPYC, Intel Xeon).", "r²SCAN+rVV10 force constants in VASP, 4 runs (96 to 104 atoms): 421 to 700 s each on 16 vCPUs (AMD EPYC, Intel Xeon).", "r²SCAN+rVV10 elastic constants in VASP, 6 runs (96 to 104 atoms): 573 to 1,155 s each on 16 vCPUs (AMD EPYC, Intel Xeon).", "HSE06 levels in VASP, 4 runs (96 to 104 atoms): 93 to 212 s each on 16 vCPUs (AMD EPYC, Intel Xeon).", "r²SCAN optical spectrum in VASP, 4 runs (96 to 104 atoms): 472 to 835 s each on 16 vCPUs (AMD EPYC, Intel Xeon)."]}